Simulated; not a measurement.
{"formula": "SnSbO4", "space_group": "I4_1md", "property": "Bader charges", "method": {"name": "r²SCAN, with Bader's analysis of the density", "program": "our DFT code", "known_error": "In our tests on over 100 crystals, our DFT code's and VASP's mean charges of an element differed by 0.01 e in the median, and by about 0.3 e at most, in perchlorates, where our DFT code's match a calculation with all the electrons."}, "notes": ["A Bader charge is not an oxidation state: in a salt it's usually smaller, and in an alloy it also counts how the atoms share the space.", "Our own script averages the atoms' charges, and gives any maximum of the density on a bond between two like atoms of a non-metal or metalloid to those atoms.", "Electrons between the atoms, as in an electride, count as an atom's unless the density has a maximum there.", "The values leave out spin–orbit coupling."], "caution": "The crystal's structure or ground state is in some doubt; see the notes after the results.", "values": {"mean_charges_e": {"Sn": 2.53, "Sb": 2.56, "O": -1.27}, "mean_basin_volumes_Å3": {"Sn": 10.6, "Sb": 11.8, "O": 13.7}}, "structure": {"cell": {"a": 6.863, "c": 6.545}, "sites": [["Sn", "4a", 0, 0, 0], ["Sb", "4a", 0, 0, 0.4996], ["O", "8b", 0, 0.1925, 0.2472], ["O", "8b", 0, 0.1949, 0.753]], "relaxed_in": "r²SCAN", "starting_structure": "a calculated one from the Alexandria database"}, "ground_state": {"method": "r²SCAN", "program": "our DFT code", "energy_above_hull_meV_per_atom": 154, "magnetic_order": "none"}, "notes_on_the_results": {"notes": ["The remaining notes are on the crystal's structure and ground state.", "By the formula's charges, its Sb has a partly filled s shell, so in the real crystal those ions may split into two valences and open a gap. In our tests BaBiO₃, SrBiO₃ and BiO₂ were metals with one Bi site, but had gaps in lower forms with two."]}, "run_times": {"this_property": ["Our DFT code, r²SCAN single point with Bader charges (12 atoms, 576 k-points): 44 s on 4 vCPUs (Intel Xeon)."]}}